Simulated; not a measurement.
{"formula": "Ca2Pd3O8", "space_group": "C2/m", "property": "Bader charges", "method": {"name": "r²SCAN, with Bader's analysis of the density", "program": "our DFT code", "known_error": "In our tests on over 100 crystals, our DFT code's and VASP's mean charges of an element differed by 0.01 e in the median, and by about 0.3 e at most, in perchlorates, where our DFT code's match a calculation with all the electrons."}, "notes": ["Sites are numbered by element in the order of the structure's list, and are given only where an element's atoms differ by 0.05 e or more.", "A Bader charge is not an oxidation state: in a salt it's usually smaller, and in an alloy it also counts how the atoms share the space.", "Our own script averages the atoms' charges, and gives any maximum of the density on a bond between two like atoms of a non-metal or metalloid to those atoms.", "The remaining notes are on the crystal's structure and ground state.", "In our tests on compounds of Rh, Ir, Pd, Pt or Au with oxygen or a halogen, the gap in r²SCAN was typically 30 to 50% narrower than HSE06's, which may itself be too wide."], "structure": {"cell": {"a": 11.07, "b": 6.129, "c": 5.191, "beta": 109.93}, "sites": [["Ca", "4i", 0.2791, 0, 0.8422], ["Pd", "2a", 0, 0, 0], ["Pd", "4h", 0, 0.2538, 0.5], ["O", "4i", 0.099, 0, 0.4069], ["O", "4i", 0.3964, 0, 0.5549], ["O", "8j", 0.1078, 0.2234, 0.8958]], "relaxed_in": "r²SCAN", "starting_structure": "a calculated one from the Open Quantum Materials Database"}, "values": {"mean_charges_e": {"Ca": 1.63, "Pd": 1.49, "O": -0.97}, "charges_of_unlike_sites_e": {"O1": -0.91, "O2": -0.92, "O3": -1.02}, "mean_basin_volumes_Å3": {"Ca": 12.5, "Pd": 11.2, "O": 13.4}}, "ground_state": {"method": "r²SCAN", "program": "our DFT code", "energy_above_hull_meV_per_atom": 5, "magnetic_order": "none"}, "notes_on_the_results": {"notes": ["The remaining notes are on the crystal's structure and ground state.", "The crystal lies 5 meV per atom above another structure of this formula, one built by analogy with a form of Ca₂Pt₃O₈, in space group R-3m."]}, "run_times": {"this_property": ["Our DFT code, r²SCAN single point with Bader charges (13 atoms, 216 k-points): 21 s on 4 vCPUs (AMD EPYC)."]}}